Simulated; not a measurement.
{"formula": "TaVMo6", "space_group": "Cmmm", "property": "relaxed structure and formation energy", "method": {"name": "r²SCAN", "program": "dft", "known_error": "On alloys and other crystals with few anions or none in our tests, it missed measured formation enthalpies by 0.05 eV per atom and volumes by 1.5% on average. Its competing phases and elements may have used any of our builds. Put on one zero, their energies agreed within 0.13 meV per atom in nine of ten, but about one magnetic run in fifty ended in another state."}, "notes": ["A learned potential took the relaxation's first steps, and DFT finished it. No distortion of lower symmetry was looked for, except any that an order of spins or orbitals brings, so the crystal may be unstable against one.", "The values with spin–orbit coupling rest on a further run, with no atom moved. All the others leave it out.", "The hull is built from a list of measured and predicted phases of these elements, in the same method. Most of those were relaxed by a learned potential and then loosely by DFT, which in a few left the potential's cell as it was.", "In our tests the cohesive energies of 22 transition metals missed by 0.4 eV per atom on average, and a compound carries its elements' errors in proportion.", "The states at the Fermi level are averaged over about 0.1 eV.", "A label such as Mo1 counts that element's sites, in the structure's order.", "The formation energy is relative to bcc Ta, bcc V and bcc Mo.", "Our list of phases has no other structure of this formula, so none was compared."], "structure": {"cell": {"a": 6.297, "b": 8.909, "c": 4.443}, "sites": [["Ta", "2a", 0, 0, 0], ["V", "2b", 0.5, 0, 0], ["Mo", "4e", 0.25, 0.25, 0], ["Mo", "4h", 0.2554, 0, 0.5], ["Mo", "4j", 0, 0.2509, 0.5]], "relaxed_in": "r²SCAN", "before_relaxation": {"source": "a calculated one from the Alexandria database", "space_group": "Cmmm", "cell": {"a": 6.316, "b": 8.96, "c": 4.467}, "sites": [["Ta", "2a", 0, 0, 0], ["V", "2b", 0.5, 0, 0], ["Mo", "4e", 0.25, 0.25, 0], ["Mo", "4h", 0.2551, 0, 0.5], ["Mo", "4j", 0, 0.251, 0.5]]}}, "values": {"formation_energy_eV_per_atom": -0.103, "energy_above_hull_meV_per_atom": 22, "cohesive_energy_eV_per_atom": 5.9, "band_gap_eV": 0.0, "states_at_fermi_level_per_eV_per_atom": 0.44, "unenhanced_sommerfeld_coefficient_mJ_per_K2_per_mol_of_atoms": 1.04, "density_g_per_cm3": 10.76, "volume_Å3_per_atom": 15.58, "magnetic_order": "none", "formation_energy_with_spin_orbit_eV_per_atom": -0.105, "band_gap_with_spin_orbit_eV": 0.0, "states_at_fermi_level_with_spin_orbit_per_eV_per_atom": 0.44, "dimensions_of_bonding": 3, "is_polar": false, "nearest_neighbours_Å": {"Mo–Mo": 2.7, "V–Mo": 2.7, "Ta–Mo": 2.73}, "neighbours": {"Ta": "12 Mo (4 at 2.73, 4 at 2.74 and 4 at 3.15 Å) and 2 V at 3.15 Å", "V": "12 Mo (4 at 2.70, 4 at 2.73 and 4 at 3.14 Å) and 2 Ta at 3.15 Å", "Mo1": "10 Mo (4 at 2.72 and 6 at 3.15 Å), 2 Ta at 2.73 Å and 2 V at 2.73 Å", "Mo2": "10 Mo at 2.70 to 3.22 Å, 2 V at 2.70 Å and 2 Ta at 2.74 Å", "Mo3": "10 Mo (8 at 2.70 to 2.75 and 2 at 3.15 Å), 2 V at 3.14 Å and 2 Ta at 3.15 Å"}, "lowest_mixture_of_other_formulas": [{"formula": "TaMo2", "space_group": "I4/mmm", "share_of_atoms": 0.375, "formation_energy_eV_per_atom": -0.182, "structure_is_from": "OQMD"}, {"formula": "V2Mo7", "space_group": "P-3m1", "share_of_atoms": 0.375, "formation_energy_eV_per_atom": -0.098, "structure_is_by_analogy": true}, {"formula": "VMo5", "space_group": "Cmmm", "share_of_atoms": 0.25, "formation_energy_eV_per_atom": -0.078, "structure_is_from": "Alexandria"}], "energy_above_that_mixture_meV_per_atom": 22}, "notes_on_the_results": {"notes": ["The relaxed crystal is itself among the listed phases, one from Alexandria.", "No lower state came from starting with parallel or opposed spins."]}, "run_times": {"relaxation_and_ground_state": ["The learned potential PET-OMat, first guess at the structure, which DFT may not use (8 atoms): 10 s on 4 vCPUs (AMD EPYC).", "r²SCAN single point, 8 runs (8 atoms): from 8 s (240 k-points, light settings) to 19 s (672 k-points) on 4 vCPUs (AMD EPYC), summing to 97 s.", "r²SCAN single point, 5 runs (16 atoms, spin-polarised, light settings): from 12 s (144 k-points) to 17 s (128 k-points) on 16 vCPUs (AMD EPYC), summing to 72 s.", "r²SCAN relaxation, 2 runs (8 atoms): 10 s (288 k-points, 6 steps) and 12 s (672 k-points, 5 steps) on 16 vCPUs (AMD EPYC).", "r²SCAN single point with band energies (8 atoms, 441 k-points, bands at 283 k-points): 10 s on 16 vCPUs (AMD EPYC).", "r²SCAN single point with density of states (8 atoms, 216 k-points, 1,728-point k-mesh for the density of states): 9 s on 16 vCPUs (AMD EPYC).", "r²SCAN+SOC single point with density of states (8 atoms, 216 k-points, 1,728-point k-mesh for the density of states): 26 s on 16 vCPUs (AMD EPYC).", "Together these used 44 vCPU-minutes."]}}